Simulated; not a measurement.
{"formula": "CdMn2Br6", "space_group": "P-31m", "property": "effective masses", "method": {"name": "r²SCAN+U+rVV10 without spin–orbit coupling or phonons, as the bare bands' conductivity masses, averaged over each edge's carriers at 300 K", "program": "The DFT code and BoltzTraP2 26.3.1"}, "notes": ["A carrier's mass is the harmonic mean over directions.", "The distance to the next band is the least at one k-point, among the states within 0.1 eV of the edge.", "Spin–orbit coupling splits a degenerate valence top, and can make the holes' density-of-states mass lighter.", "The moments are held in their order, which a real crystal may have lost at 300 K. Another order, even of nearly the same energy, can halve or double a heavy mass.", "Values are capped at 50 mₑ. A heavier mass is only rough, and the interpolation's noise can make it far too light.", "These masses can depend strongly on the U, and with the same U two codes differed by a quarter in one of our tests. Real carriers in such a crystal may hop as small polarons, which are left out.", "The remaining notes are on the crystal's structure and ground state.", "In our tests on five chlorides and bromides, the gap in r²SCAN with a U was up to 1.5 eV too narrow.", "r²SCAN+U+rVV10 can choose the wrong magnetic order, or give one to a crystal that really has none."], "caution": "Some of these results are doubtful; see the notes after them.", "values": {"electron_mass_mₑ": 0.45, "electron_masses_by_direction_mₑ": {"in the ab plane": 0.41, "along c": 0.54}, "electron_density_of_states_mass_mₑ": 0.42, "effective_density_of_conduction_states_at_300_K_per_cm3": 6.9e+18, "distance_to_the_next_conduction_band_of_its_spin_eV": 0.47, "hole_mass_mₑ": 3.5, "hole_masses_by_direction_mₑ": {"in the ab plane": 2.4, "along c": "over 50"}, "hole_density_of_states_mass_mₑ": 7.2, "effective_density_of_valence_states_at_300_K_per_cm3": 4.8e+20, "distance_to_the_next_valence_band_of_its_spin_eV": 0.0}, "structure": {"cell": {"a": 6.758, "c": 6.264}, "sites": [["Cd", "1a", 0, 0, 0], ["Mn", "2c", "1/3", "2/3", 0], ["Br", "6k", 0.3418, 0, 0.2449]], "relaxed_in": "r²SCAN+U+rVV10 (U = 1.7 eV on Mn)", "starting_structure": "a calculated one, made by putting other elements into a structure from the Materials Project or the Crystallography Open Database and relaxing it with the learned potential PET-OMat"}, "ground_state": {"method": "r²SCAN+U+rVV10", "program": "dft", "energy_above_hull_meV_per_atom": 2, "magnetic_order": "antiferromagnetic"}, "notes_on_the_results": {"notes": ["Holes: 2.38 mₑ in the ab plane and 270 along c, with a harmonic mean of 3.55. Their density-of-states mass, with all bands and valleys, is 7.18 mₑ. Two bands of one spin meet at the edge, to within 5 meV.", "The magnetic cell is twice as large as the crystal's primitive cell. That folds the bands, so the next band can be the same one, brought from another wavevector."], "on_the_method": {"known_error": "We have no test on magnets or on bands as narrow as its holes', whose masses depend strongly on the functional and the U, and whose real carriers often hop as small polarons."}}, "run_times": {"this_property": ["r²SCAN+U+rVV10 single point with band energies, 6 runs (18 atoms, 75 k-points, spin-polarised): from 7 s (bands at 1 k-point) to 2.9 min (bands at 320 k-points) on 16 vCPUs (Intel Xeon), summing to 7.2 min.", "BoltzTraP2, band interpolation and Boltzmann transport (18 atoms, 10 bands, 136 irreducible k-points): 5 s on 4 vCPUs (AMD EPYC).", "Together these used 1.9 vCPU-hours."]}}